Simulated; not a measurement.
{"formula": "Li2EuSiO4", "space_group": "I-42m", "property": "electric field gradients and quadrupole couplings", "method": {"name": "r²SCAN", "program": "dft", "known_error": "In our tests on 74 crystals, none a known magnet or with a U, 83 quadrupole couplings lay typically 10% from the measured ones, but small ones can be far off, and in four salts with nearly degenerate d orbitals Fe's Mössbauer splittings were mostly 1.6 to 3 times too large."}, "notes": ["The gradients are for atoms at rest. Vzz is the tensor's principal value of largest size. A coupling is the size of eQVzz/h, for the isotope's tabulated quadrupole moment Q (Stone, IAEA, INDC(NDS)-0833, 2021).", "Spin–orbit coupling is left out, which can move the gradients at and beside Eu. In our tests it moved some heavy elements' by next to nothing, and Bi's in Bi₂Se₃ by over half.", "We haven't compared a gradient at Eu with measurement, so the known error doesn't cover it.", "The gradients are those of the magnetic state, whose order, uneven filling of the orbitals or slight distortion can give a site a gradient or an asymmetry that the structure's symmetry forbids. Where it makes a site's atoms differ, the largest is given. An NQR line leaves out the hyperfine field of that order, which would split it.", "The remaining notes are on the crystal's structure and ground state.", "r²SCAN can make the volume of a compound of divalent Eu 5% too small.", "r²SCAN puts europium's filled 4f states too high, so the real gap may be much wider than r²SCAN's.", "r²SCAN can choose the wrong magnetic order, or give one to a crystal that really has none."], "structure": {"cell": {"a": 5.148, "c": 6.671}, "sites": [["Li", "4d", 0, 0.5, 0.25], ["Eu", "2a", 0, 0, 0], ["Si", "2b", 0, 0, 0.5], ["O", "8i", 0.1837, 0.1837, 0.3569]], "relaxed_in": "r²SCAN", "starting_structure": "a calculated one from the Open Quantum Materials Database"}, "values": {"sites": {"Li": {"Vzz_1e21_V_per_m2": 0.28, "asymmetry": 0.0, "Vzz_axis": "along c", "isotope": "7Li", "quadrupole_coupling_size_MHz": 0.269, "highest_NQR_line_MHz": 0.134}, "Eu": {"Vzz_1e21_V_per_m2": -0.43, "asymmetry": 0.0, "isotope": "151Eu", "quadrupole_coupling_size_MHz": 9.37, "highest_NQR_line_MHz": 2.81}, "Si": {"Vzz_1e21_V_per_m2": -0.22, "asymmetry": 0.0}, "O": {"Vzz_1e21_V_per_m2": 3.56, "asymmetry": 0.04, "isotope": "17O", "quadrupole_coupling_size_MHz": 2.2, "highest_NQR_line_MHz": 0.661}}}, "ground_state": {"method": "r²SCAN", "program": "dft", "energy_above_hull_meV_per_atom": 5, "magnetic_order": "ferromagnetic"}, "notes_on_the_results": {"notes": ["The remaining notes are on the crystal's structure and ground state.", "The crystal lies 5 meV per atom above another structure of this formula, one from the Materials Project in space group P3_121."]}, "run_times": {"this_property": ["r²SCAN single point with electric field gradients (8 atoms, 8×8×8 k-mesh, spin-polarised): 57 s on 4 vCPUs (Intel Xeon)."]}}